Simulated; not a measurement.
{"property": "core-level binding energies and their shifts (XPS)", "surface": "AlN(10-10), with one NH₂ on each top Al and one H on each top N", "species": "What this step leaves on the surface.", "step": "First ligand exchange, on AlN(10-10), with one NH₂ on each top Al and one H on each top N: SiH(NMe₂)₃ binds at N–H and loses NMe₂ as HNMe₂", "equation": "N–H* + SiH(NMe₂)₃ → N–SiH(NMe₂)₂* + HNMe₂", "notation": "A star marks what is bound to the surface. NMe₂ is dimethylamido.", "molecules": ["SiH(NMe₂)₃, tris(dimethylamino)silane (3DMAS)", "HNMe₂, dimethylamine"], "structure_from": "r²SCAN+rVV10 in our DFT code relaxed it, after a search with a learned potential. In that functional the step's energy is -0.48 eV, where a negative one is downhill. That doesn't show that the step occurs, and the product may have lower forms.", "series": ["Core levels after a step on several surfaces: SiH(NMe₂)₃ binds at X–H and loses NMe₂ as HNMe₂, changing the surface", "Core levels after a step on AlN(10-10), with one NH₂ on each top Al and one H on each top N: a precursor of Si binds at N–H and loses NMe₂ as HNMe₂, changing the rest of the precursor"], "slab": "The slab was cut from the bulk crystal, with 4 bilayers and the same ending on its back. That and the lowest 2 bilayers are held. The best arrangements from annealing with the learned potential PET-MAD-S were at most 0.01 eV lower in DFT. Here its cell has 48 Al, 62 N, 48 H, Si and 4 C in all, on 0.93 nm², which makes 1.08 of the added species per nm².", "definition": "A binding energy is the energy that takes one electron out of that atom's core shell, with the other electrons relaxed and the nuclei held, as in the main line of an X-ray photoelectron spectrum (XPS). It counts from the clean face's vacuum level, with the substrate's own lines held where they are on the clean face, as spectra are aligned in practice. A measured spectrum counts from the sample's Fermi level, and so lies several eV lower, so it's the distances between the lines here, the substrate's included, that compare with one. A shift is this line less the other, so that a positive one is a higher binding energy. Its initial-state part is the change in the depth of the shell's Kohn–Sham level without a hole, and its final-state part is the rest, which is negative where the hole is better screened. Satellites, multiplets and vibrations are left out.", "method": "Plane-wave PAW DFT in VASP 6.6.1, in r²SCAN, HSE06 and PBEsol, all on that one structure, with a cutoff of 450 eV, real-space projectors, Gaussian smearing of 0.05 eV, the Γ point, and the Coulomb kernel cut off across the vacuum. The PAW files are Al_GW, N_GW, H, Si_GW and C. Each energy is the difference of two self-consistent total energies, with and without the hole (ΔSCF). The hole is spherical and has no spin, and the rest of the core is frozen. The runs have no spin. The electron leaves the slab. Our own classical correction turns the thin slab, with a hole in every cell, into a thick solid with one hole. It treats the hole as a charge in a layered dielectric (after Komsa and Pasquarello, Phys. Rev. Lett. 110, 095505, 2013), whose permittivity is the slab's own answer to a field in r²SCAN. With a hole the bands' fillings are held, with few or no empty bands, so VASP's warnings of too few bands and of their order are expected. The energy is minimised until a step gains under 3 meV, or for at most 16 steps (twice, if those still gain over 30), in PBEsol from the ground state's orbitals, and then in each other functional from the last one's. That aims at the state which grows out of the ground state, though where the hole pulls an empty level down, electrons can drift into it. Charges are Bader's, from critic2, and count the hole's own. They're only a rough guide to a shift, since a hole makes its atom's basin swell, and the border between two atoms of one element moves easily. So a species' gain of Bader electrons overstates what the hole draws from the slab, most of all where its atom is bonded to the surface. A bond here is a distance within about 0.4 Å of the sum of two covalent radii. For H that is 0.3 Å, so a line's fragment may be named without an H that bridges to the surface.", "scale": "The calculation gives only differences, so each functional is made to match one measured line of each element, which no shift depends on: Si 2p3/2 at 107.1 eV in SiH4 gas (our estimate from the 107.3 eV that Ozaki et al., 2016 give for Si 2p, which we take for the doublet's centre); N 1s at 405.52 eV in NH3 gas (as given by Jana and Herbert, 2023); C 1s at 290.84 eV in CH4 gas (as given by Wang and Chong, 2025); Al 2p3/2 at 72.7 eV from the Fermi level in aluminium (as given by Preobrajenski et al., 2021), with HSE06 made to match r²SCAN on AlCl3 gas instead. ", "known_errors": "Our lab check was on OH, water and small molecules on oxides, half of them on TiO₂. r²SCAN missed 14 measured shifts between two lines of one element in one sample by 0.30 eV on average, or 11% of their mean size (HSE06 by 0.31 eV and PBEsol by 0.29 eV), and by 1.1 at most, and had the right sign in 14 of the 14 of 0.2 eV or more. It missed 4 distances between lines of unlike elements by 0.34 eV on average, or 0.16% (HSE06 by 0.26 eV and PBEsol by 0.53 eV), and by 0.5 at most. That met our own marks. It had no case like this one, with such a species on this sort of substrate, so these values' errors may be larger. The scale of Al is set in a metallic crystal, and carries over to other materials less well. On such scales r²SCAN's binding energies of gases were off from measurements by -0.1 to +0.1 eV for Sn, -1.2 to -0.3 eV for Ti, -1.1 to -0.3 eV for Cr, +0.3 to +0.4 eV for Fe and +0.2 to +0.9 eV for Co (at most 0.3%), and no other element was tested. A distance between such a line and another element's has that error too, and shifts between like compounds should be surer. On the molecules by which we chose the PAW files, r²SCAN's shifts differed on average from those of all-electron PySCF, whose whole core relaxes, by 0.18 eV for Si (7%; 6 molecules; 0.11 eV in the final-state part alone), 0.04 eV for N (1%; 8 molecules; 0.02 eV in the final-state part alone), 0.05 eV for C (1%; 10 molecules; 0.03 eV in the final-state part alone) and 0.15 eV for Al (6%; 6 molecules; 0.09 eV in the final-state part alone). In tests on a few insulators and semiconductors, a line moved by 0.03 eV on average and 0.16 at most with the holes twice as far apart, at the same coverage (21 holes, in PBEsol); by 0.03 eV on average and 0.10 at most with a thicker slab (9 holes, in PBEsol); by 0.01 eV on average and 0.08 at most with a finer k-mesh (15 holes, in PBEsol); by 0.03 eV on average and 0.13 at most with a cutoff of 600 eV and exact projectors (9 holes, in r²SCAN). Between our thin slabs of one compound, the distance of the substrate's own lines from each other varies by up to about 0.4 eV (0.7 in SrTiO₃). No shift of a surface species from a free molecule was checked against measurements, and such a one also has the error of the face's vacuum level. The lines are for this coverage, and include the field of the species in the other cells. In three PBEsol tests outside metals, a quarter of the coverage moved a line by 0.14 to 0.37 eV, or 14 to 27% of the species' change to the vacuum level. A line also depends on its structure: bonds 0.02 Å shorter moved one molecule's Hf 4f by 0.22 eV.", "doubts_on_the_structure": ["Each line's atom is described by its bonds in the structure that was used."], "substrate": {"about": "Its own lines are of a hole on one atom near the clean slab's middle, which is only 6 Å under its outermost atoms, moved by their initial-state shifts to the mean of that element's atoms there.", "binding_energy_eV": {"Al 2p3/2": {"r²SCAN": 77.44, "HSE06": 77.36, "PBEsol": 77.21}, "N 1s": {"r²SCAN": 400.87, "HSE06": 400.94, "PBEsol": 400.94}}, "electronic_permittivity_in_the_slab's_middle_in_r²SCAN": 4.1, "change_of_the_vacuum_level_from_the_clean_face's_in_r²SCAN_eV": 0.06}, "lines": [{"line": "Si 2p3/2", "atom": "Si1", "which_is": "Si in C4H13N2Si, bonded to H and 2 N, and to N of the surface", "atoms_like_it_with_itself": 1, "bond_lengths_ang": {"H": [1.49], "N": [1.72, 1.73], "surface N": [1.71]}, "height_over_the_clean_face's_outermost_heavy_atom_ang": 1.6, "binding_energy_eV": {"r²SCAN": 105.05, "HSE06": 105.09, "PBEsol": 104.9}, "shifts": [{"from": "free SiH(NMe2)3's Si bonded to H and 3 N", "eV": {"r²SCAN": -1.12, "HSE06": -1.12, "PBEsol": -1.18}, "initial-state_part_in_r²SCAN_eV": -0.15, "final-state_part_in_r²SCAN_eV": -0.97}], "in_r²SCAN": {"bader_charge_without_and_with_the_hole_e": [2.98, 2.76], "species'_gain_of_bader_electrons_with_the_hole": 0.32, "correction_for_the_hole's_images_already_included_eV": 4.32}}, {"line": "N 1s", "atom": "N2", "which_is": "N in C4H13N2Si, bonded to 2 C and Si", "atoms_like_it_with_itself": 2, "bond_lengths_ang": {"C": [1.45, 1.45], "Si": [1.73]}, "hydrogen_bonds": ["accepted from N, 2.37 Å from the H"], "height_over_the_clean_face's_outermost_heavy_atom_ang": 2.5, "binding_energy_eV": {"r²SCAN": 402.64, "HSE06": 402.68, "PBEsol": 402.74}, "shifts": [{"from": "the substrate's own line", "eV": {"r²SCAN": 1.78, "HSE06": 1.74, "PBEsol": 1.8}, "initial-state_part_in_r²SCAN_eV": 0.79, "final-state_part_in_r²SCAN_eV": 0.99}, {"from": "free SiH(NMe2)3's N bonded to 2 C and Si", "eV": {"r²SCAN": -1.1, "HSE06": -1.11, "PBEsol": -1.17}, "initial-state_part_in_r²SCAN_eV": -0.17, "final-state_part_in_r²SCAN_eV": -0.93}], "in_r²SCAN": {"bader_charge_without_and_with_the_hole_e": [-1.57, -1.35], "species'_gain_of_bader_electrons_with_the_hole": 0.12, "range_of_the_like_atoms'_initial-state_shifts_from_this_one_eV": [0.0, 0.06], "correction_for_the_hole's_images_already_included_eV": 4.43}}, {"line": "C 1s", "atom": "C3", "which_is": "C in C4H13N2Si, bonded to 3 H and N", "atoms_like_it_with_itself": 4, "bond_lengths_ang": {"H": [1.09, 1.1, 1.1], "N": [1.45]}, "height_over_the_clean_face's_outermost_heavy_atom_ang": 3.4, "binding_energy_eV": {"r²SCAN": 290.15, "HSE06": 290.17, "PBEsol": 290.06}, "shifts": [{"from": "free SiH(NMe2)3's C bonded to 3 H and N", "eV": {"r²SCAN": -0.98, "HSE06": -0.97, "PBEsol": -1.05}, "initial-state_part_in_r²SCAN_eV": -0.14, "final-state_part_in_r²SCAN_eV": -0.84}], "in_r²SCAN": {"bader_charge_without_and_with_the_hole_e": [0.41, -0.75], "species'_gain_of_bader_electrons_with_the_hole": 0.09, "range_of_the_like_atoms'_initial-state_shifts_from_this_one_eV": [-0.09, 0.08], "correction_for_the_hole's_images_already_included_eV": 4.57}}, {"line": "N 1s", "atom": "N4", "which_is": "surface N bonded to H and Al, and to Si of the species", "atoms_like_it_with_itself": 1, "bond_lengths_ang": {"H": [1.02], "Al": [1.84], "species Si": [1.71]}, "hydrogen_bonds": ["accepted from N, 2.29 Å from the H", "accepted from N, 2.38 Å from the H", "donated to N, 2.18 Å from the H"], "height_over_the_clean_face's_outermost_heavy_atom_ang": 0.0, "binding_energy_eV": {"r²SCAN": 401.19, "HSE06": 401.21, "PBEsol": 401.23}, "shifts": [{"from": "the substrate's own line", "eV": {"r²SCAN": 0.32, "HSE06": 0.27, "PBEsol": 0.29}, "initial-state_part_in_r²SCAN_eV": -0.2, "final-state_part_in_r²SCAN_eV": 0.52}], "in_r²SCAN": {"bader_charge_without_and_with_the_hole_e": [-1.98, -1.57], "correction_for_the_hole's_images_already_included_eV": 4.12}}], "agreement_of_the_functionals": {"shifts_whose_sign_they_agree_on": 5, "shifts_whose_sign_they_disagree_on": 0, "their_mean_span": "0.06 eV, or 6% of the shifts' mean size"}, "clean_face's_top_atoms'_binding_energies_in_r²SCAN_eV": ["N bonded to 2 H and Al, 0.0 Å deep: 401.86", "N bonded to H and 3 Al, 1.8 Å deep: 401.85", "N bonded to 4 Al, 2.7 Å deep: 400.91"], "structure": {"about": "In Å, with z along the outward normal. The atoms with lines are numbered, and the rest of the species and the slab's nearest atoms follow.", "cell_ang": [[10.556, 0.0, 0.0], [-4.685, 8.773, 0.0], [0.0, 0.0, 28.0]], "atoms": ["Si1 0.00 0.00 0.00", "N2 0.96 1.12 0.89", "C3 2.01 0.76 1.81", "N4 0.58 -0.43 -1.55", "H -1.31 0.69 -0.18", "C 0.19 -2.76 0.60", "N -0.11 -1.41 0.99", "C -0.65 -1.30 2.33", "H 0.59 -2.79 -0.41", "H -0.70 -3.41 0.64", "H 0.94 -3.21 1.27", "H -1.58 -1.87 2.43", "H -0.86 -0.26 2.57", "H 0.06 -1.69 3.07", "C 0.82 2.55 0.70", "H 2.06 -0.32 1.91", "H 1.83 1.19 2.81", "H 3.00 1.12 1.48", "H 0.65 3.06 1.66", "H 1.71 3.01 0.24", "H -0.03 2.76 0.05", "H 1.60 -0.47 -1.50", "Al 0.11 0.01 -3.28", "H -6.76 -4.62 -1.29", "H 1.36 -2.38 -2.47", "H -1.31 -1.85 -1.28", "H 2.62 1.10 -0.80", "H -8.32 -4.64 -0.80", "H -1.01 2.03 -2.45", "N -7.71 -4.83 -1.58", "H -4.13 -5.29 -2.45", "H -2.84 -1.66 -0.81", "H -4.03 -3.27 -1.28", "N 1.74 0.24 -4.22", "H -11.05 -6.03 -0.79", "H 4.20 1.12 -1.27", "N 3.25 0.95 -1.58", "H -1.41 -3.82 -2.46", "N -2.27 -1.98 -1.58", "H -5.57 -3.05 -0.80", "N -0.80 1.67 -3.39", "N 1.54 -2.71 -3.42", "N -5.00 -3.37 -1.56", "H -9.50 -6.23 -1.25", "N -0.99 -1.22 -4.21"]}, "run_times": ["the ground state of a slab in VASP, in PBEsol and then r²SCAN and then HSE06, with its answer to a field (163 atoms): 988 s on 16 vCPUs (AMD EPYC).", "a core hole of a slab in VASP, in PBEsol and then r²SCAN and then HSE06, 4 runs (163 atoms): 534 to 669 s each on 16 vCPUs (AMD EPYC, Intel Xeon)."]}